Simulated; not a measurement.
{"formula": "Ba2CdWO6", "space_group": "Fm-3m", "property": "effective masses", "method": {"name": "r²SCAN without spin–orbit coupling or phonons, as the bare bands' conductivity masses, averaged over each edge's carriers at 300 K", "program": "The DFT code and BoltzTraP2 26.3.1", "known_error": "In our tests against HSE06 with spin–orbit coupling, r²SCAN's mean masses were 8% off for the electrons of 12 semiconductors and 13% off for the holes of nine, which were mostly too light."}, "notes": ["The distance to the next band is the least at one k-point, among the states within 0.1 eV of the edge.", "Spin–orbit coupling on its heavy atoms can change the masses markedly.", "Coordinates of k are in the reciprocal axes of the conventional cell.", "The remaining notes are on the crystal's structure and ground state.", "In a wide-gap oxide of Ti, V, Nb, Ta, Mo or W, the gap in r²SCAN is typically 0 to 15% below the measured edge of absorption, by our tests.", "With spin–orbit coupling a gap in r²SCAN is usually too narrow, so it needn't be nearer the real one than the gap without."], "values": {"electron_mass_mₑ": 1.9, "electron_density_of_states_mass_mₑ": 4.0, "effective_density_of_conduction_states_at_300_K_per_cm3": 2e+20, "conduction_bottom_at": "X", "distance_to_the_next_conduction_band_eV": 0.59, "hole_mass_mₑ": 0.83, "hole_density_of_states_mass_mₑ": 9.2, "effective_density_of_valence_states_at_300_K_per_cm3": 7e+20, "valence_top_at": "near k = (0.48, 0.48, 0.1)", "distance_to_the_next_valence_band_eV": 0.0}, "structure": {"cell": {"a": 8.363}, "sites": [["Ba", "8c", 0.25, 0.25, 0.25], ["Cd", "4a", 0, 0, 0], ["W", "4b", 0.5, 0.5, 0.5], ["O", "24e", 0.2704, 0, 0]], "relaxed_in": "r²SCAN", "starting_structure": "a calculated one from the Open Quantum Materials Database"}, "ground_state": {"method": "r²SCAN", "program": "dft", "energy_above_hull_meV_per_atom": 0, "magnetic_order": "none"}, "run_times": {"this_property": ["r²SCAN single point with band energies, 3 runs (10 atoms, 4×4×4 k-mesh): from 8 s (bands at 2 k-points) to 21 s (bands at 124 k-points) on 4 vCPUs (Intel Xeon), summing to 39 s.", "r²SCAN single point with band energies, 4 runs (10 atoms, 4×4×4 k-mesh): from 3 s (bands at 184 k-points) to 19 s (bands at 320 k-points) on 16 vCPUs, summing to 37 s.", "BoltzTraP2, band interpolation and Boltzmann transport (10 atoms, 8 bands, 547 irreducible k-points): 16 s on 4 vCPUs (AMD EPYC).", "Together these used 14 vCPU-minutes."]}}